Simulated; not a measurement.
{"formula": "Cu2ZnSnSe3S", "space_group": "P1", "property": "point defect", "of": {"defect": "Cu vacancy", "site": ["Cu", "1a", 0.2953, 0.7635, 0.5282]}, "method": {"name": "HSE06 supercell at one k-point, with the atoms held where r²SCAN left them after a search in PBEsol, and corrected for its size", "program": "VASP 6.6.1, with our DFT code for the band gap and the permittivities, and pydefect 0.10.1 for the correction"}, "notes": ["A shallow level's depth isn't the hybrid's own, since the model takes its mass and permittivity from the study in r²SCAN.", "The remaining notes are on the crystal's structure and ground state.", "r²SCAN puts Cu's and Ag's filled d levels too high, so such a compound's gap is typically 0.6 to 1.1 eV too narrow, and can close."], "caution": "Some of these results are doubtful; see the notes after them.", "values": {"host_band_gap_eV": 0.91, "stable_charges": [0, -1], "transition_levels": [{"charges": "0/-1", "above_valence_band_eV": 0.03, "below_conduction_band_eV": 0.87, "kind": "shallow acceptor"}]}, "structure": {"cell": {"a": 5.625, "b": 5.627, "c": 6.872, "alpha": 114.05, "beta": 113.9, "gamma": 90.16}, "sites": [["Cu", "1a", 0, 0, 0], ["Cu", "1a", 0.2953, 0.7635, 0.5282], ["Zn", "1a", 0.5277, 0.4827, 0.0084], ["Sn", "1a", 0.7702, 0.2402, 0.5157], ["Se", "1a", 0.1623, 0.6411, 0.7755], ["Se", "1a", 0.3739, 0.373, 0.2542], ["Se", "1a", 0.9134, 0.8537, 0.2547], ["S", "1a", 0.6448, 0.1129, 0.7714]], "relaxed_in": "r²SCAN", "starting_structure": "a calculated one from the Materials Project"}, "ground_state": {"method": "r²SCAN", "program": "our DFT code", "energy_above_hull_meV_per_atom": 16, "magnetic_order": "none"}, "notes_on_the_results": {"notes": ["Charges from +1 to −1 were calculated, in a supercell of 48 atoms whose images lie 10.5 Å apart. There, at one mean-value k-point, away from Γ, VASP relaxed seven defect structures with PBEsol, and then, with r²SCAN, the best at each charge that the defect held. A relaxation stops, often at its first step in the second functional, once it is predicted to gain under 4 meV more in the first or 8 meV in the second, and that gain is counted. One that runs out of steps may have up to 50 meV left. The size correction (after Kumagai and Oba) uses a static permittivity of 12.4 to 13.3 by axis, from our DFT code's perturbation theory with r²SCAN. That functional gives this crystal a direct gap of only 0.19 eV, so the permittivity is a rough one, from a coarse k-mesh that avoids the points of high symmetry. Of two sites it is on the one that is lowest at a charge of −1, by 0.00 eV in PBEsol. Its other charges were started only there, and on another site its levels may differ.", "VASP then ran HSE06 on two of the defect's structures and on the perfect cell, with the atoms held. Those are the states that were stable in r²SCAN or might become so, and the hybrid hasn't tested any other charge. The valence-band top is the perfect cell's highest level, moved by r²SCAN's step from its k-point to the true top, and the gap of 0.9 eV is HSE06's by our DFT code. These values leave out spin–orbit coupling, which narrows the ground state's gap by 0.02 eV.", "As the Fermi level rises through the gap, the defect's charge goes from 0 to −1. (0/−1) is shallow: no deeper state of its hole was found, and a hydrogen-like model with a calculated band mass of 0.4 free-electron masses binds it by roughly 0.033 eV. No positive state was found to be stable in the gap.", "Counting from the valence-band top, the study from r²SCAN's energies, in the same gap, has (0/−1) shallow, about 0.033 eV from the valence-band top by a hydrogen-like model.", "At a charge of −1, its nearest S (at first 2.27 Å away) moves by under 0.05 Å on average, and its 3 nearest Se (at first 2.43 Å away) move about 0.1 Å inwards.", "In HSE06 some of the charge is in a band at a charge of 0, so that state is left out.", "These further numbers aren't settled. A state at a charge of 0 isn't counted, since some of the charge is in a band. If it is counted, then by HSE06's own states, at 0 and −1, (0/−1) lies 0.02 eV above the valence-band top. The energy of so spread a hole depends on the cell. At its one k-point, the perfect crystal's highest filled level lies 0.20 eV below the valence-band top, and the hole gains up to 0.12 eV by exchange with itself."], "on_the_method": {"known_error": "This sort of defect wasn't checked systematically, but donors' levels deeper than 0.1 eV were 0.3 eV from measured ones on average, and anion vacancies' 0.5 eV."}}, "run_times": {"this_property": ["Our DFT code, r²SCAN single point (8 atoms, 4×4×4 k-mesh): 30 s on 4 vCPUs (Intel Xeon Platinum 8124M).", "Our DFT code, HSE06 single point with band energies, 2 runs (8 atoms, 100 k-points): 83 s (bands at 2 k-points) and 3.5 min (bands at 7 k-points) on 16 vCPUs.", "Our DFT code, HSE06 single point (8 atoms, 100 k-points): 2.8 min on 16 vCPUs (AMD EPYC).", "Our DFT code, r²SCAN single point with band energies (8 atoms, 5×5×5 k-mesh, bands at 4 k-points): 17 s on 4 vCPUs (Intel Xeon 6975P-C).", "Our DFT code, r²SCAN DFPT permittivity and Born charges with their ground state (8 atoms, 4×4×4 k-mesh): 10 min on 4 vCPUs (AMD EPYC 9R45).", "Our DFT code, r²SCAN DFPT Γ-point phonons with their ground state (8 atoms, 4×4×4 k-mesh): 4.3 min on 4 vCPUs (Intel Xeon 6975P-C).", "pydefect, finite-size charge corrections, 7 runs: 2 to 3 s each on 4 vCPUs, summing to 15 s.", "Its runs, timed or not, include those on the perfect crystal, and the semilocal search for the defect's structures."]}}